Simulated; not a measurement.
{"title": "On GaN(0001), with three Cl for every four top Ga atoms, one Ga atom takes 2 acnac in exchange for the surface's halide", "sort": "ligand exchange", "process": "A model of a step in thermal atomic layer etching. Materials and reagents are varied systematically, so this pair needn't be a known or workable etch.", "surface": "GaN(0001), with three Cl for every four top Ga atoms. The reacting atom is one of the top Ga atoms, chosen for its bonds to Cl. It starts with 3 N and 2 Cl as neighbours, of which no Cl is terminal.", "notation": "Each energy is that of its equation's right side less the left, so it's negative where energy is released. What isn't in square brackets is a gas. acnac is 4-iminopent-2-en-2-olate.", "series": [{"series": "On chlorides, heavier halides and chlorinated surfaces, a metal atom takes 2 acnac in exchange for the surface's halide", "what_changes": "the surface", "here": "GaN(0001), with three Cl for every four top Ga atoms"}, {"series": "On GaN(0001), with three Cl for every four top Ga atoms, one Ga atom takes 2 of an anionic ligand in exchange for the surface's halide", "what_changes": "the ligand", "here": "acnac"}, {"series": "On GaN(0001), with three Cl for every four top Ga atoms, one Ga atom takes one acnac after another", "what_changes": "their number", "here": 2}], "method": {"slab": "The slab was cut from the bulk crystal, with 4 bilayers, and H on three in four of the back's N atoms, which fills its bands. The lowest 2 bilayers and those H are held. For this record DFT relaxed all but the 57 held atoms of the slab's 114 (Ga₄₈N₄₈H₉Cl₉), in a periodic cell of 11.01 by 11.01 Å at 120° (1.05 nm²) that is 32.5 Å high.", "dft": "Plane-wave PAW DFT in our DFT code, with a cutoff of 570 eV (around which the plane waves fade out), a 2×2 mesh of k-points shifted from Γ by 0.5 and 0.5 of a step, Gaussian smearing of 0.02 eV and a dipole correction. Each gas is one molecule in a box, at the same cutoff. Structures were converged on r²SCAN+rVV10's own forces, to 0.03 eV/Å unless a doubt says otherwise, by our optimiser, in which a learned potential only chooses the next point. Each energy is then a single point with a search for lower electronic states, magnetic ones included. The values in HSE06-D3(BJ), rev-vdW-DF2, RPBE and ωB97M-V are such single points on r²SCAN+rVV10's structures, and not those methods' own minima or saddles. RPBE has no dispersion term, so can put a state that dispersion binds, as it does a large adsorbed molecule, far too high.", "search": "Each changed surface was searched with the potential PET-MAD-S 1.6, learned from r²SCAN without spin, with D3(BJ) added, in 144 to 624 relaxations from random starts, short hot dynamics, ligands placed anew and hops of anions. Only forms in which every ligand is whole and bonded to the reacting atom, and no other metal atom has moved by over 1.6 Å, were counted. Those counts include a deeper search, from new starts and with more moves of anions, for the surface with 2 acnac on its Ga atom and 2 Cl fewer. Molecules' shapes and spins were searched with the learned potential OrbMol-v2. DFT relaxed the lowest one or few of each, and its own lowest is given. A lower form may exist."}, "known_errors": ["This sort missed our check against the temperatures at which chlorosilanes and TiCl₄ begin to etch fluoride powders, which tests only an order. Over 17 cases, the energy of an atom's whole removal from one flat face in r²SCAN+rVV10 put 28 of 38 like pairs (74%) in the measured order, where the mark was 75% and chance gives 50%. Those cases rest on seven slabs, and no other ligand or sort of surface was tested.", "A search with twice the effort and another seed led DFT to a form of one of the changed surfaces over 0.1 eV lower in 11 of 46 repeated cases (by up to 1.33 eV). Those repeats were made without any deeper search. On halides, slabs with 1.5 to 2.1 times the atoms changed 12 cases' energies by 0.076 eV on average (2.1% of their mean size), and by at most 0.22. VASP, on the same structures and where it found the same total moments, changed 26 cases' energies by 0.035 eV on average (1.3% of their mean size), and by at most 0.18. A finer k-mesh changed 24 cases' energies by 0.007 eV on average (0.2% of their mean size), and by at most 0.08.", "With two or more ligands on the atom, one search alone can miss a far lower form. ", "Molecules and crystals passed our check of the changes between like cases, against measured or tabulated enthalpies, which include the vibrations that these energies lack. r²SCAN+rVV10's mean errors, with their shares of the enthalpies' mean size, were 0.17 eV (5%) for 19 sublimations of halides, 0.10 eV (9%) for 13 gaseous dimers and adducts, 0.31 eV (33%) for 9 gas reactions that each exchange two to four F for Cl (half of it from InF₃ alone) and 0.33 eV (35%) for 4 reactions that form gaseous acetylacetonates. In the first two groups its values mostly lie above the enthalpies. On r²SCAN+rVV10's structures the four shares were 4, 8, 50 and 52% in HSE06-D3(BJ); 11, 10, 39 and 46% in rev-vdW-DF2; 43, 42, 41 and 53% in RPBE; 4, 5, 35 and 24% in ωB97M-V.", "Energies are electronic ones, extrapolated to no smearing, with no zero-point, thermal or entropy terms and no spin–orbit coupling. They hold for this slab and coverage, and the slab's size wasn't varied for this case.", "These are differences between minima. No barrier was calculated, nor any decomposition of the ligands, and each gas is the one written molecule, though some would condense or form larger ones."], "doubts": ["The slab is undoped, so the field of the crystal's spontaneous polarisation isn't screened by carriers.", "Some of these results are doubtful; see the notes after them."], "values": [{"quantity": "energy to take up the last ligand from its acid", "definition": "[the surface with 1 acnac on its Ga atom and 1 Cl fewer] + Hacnac → [the surface with 2 acnac on its Ga atom and 2 Cl fewer] + HCl", "eV": {"r²SCAN+rVV10": 2.52, "HSE06-D3(BJ)": 2.69, "rev-vdW-DF2": 2.28, "RPBE": 1.64, "ωB97M-V": 2.6}, "agreement": "The 4 methods with dispersion agree on the sign, and span 0.41 eV, or 16% of r²SCAN+rVV10's value. RPBE, without dispersion, has the same sign as r²SCAN+rVV10."}], "notes": ["With 1 acnac, 5 of the surface's own Cl have gone to new sites, and that state's energy includes this, on which the methods can differ much.", "In the search for the surface with 2 acnac on its Ga atom and 2 Cl fewer, the learned potential met a form 2.45 eV below its own lowest, in which a ligand was no longer bonded to the reacting atom, and which DFT didn't calculate. That form was passed over, so the state may be metastable.", "With 2 acnac, the Ga atom has moved 5.1 Å from its site, and is already partly removed, with no bond left to the N of the crystal."], "states": {"about": "All of these are r²SCAN+rVV10's, unless a key names another method. An atom's number is its place in the cell, and a bonded neighbour is any atom within about 1.3 times the sum of the covalent radii. A slab's gap and edges are those of the whole thin slab at its k-points, surface states and underside included, so they aren't the material's own. Those points omit Γ, so they can overstate even the slab's gap, and serve only to compare states. The dipole is the whole cell's, and is positive where its positive end is on top. Numbers differ from state to state. Positions are those of the reacting atom, its ligands and their bonded neighbours, or of the atoms around a vacancy, with the vacuum along +z.", "each": [{"state": "the starting surface", "formula": "Ga₄₈N₄₈H₉Cl₉", "bonded_neighbours_Å": {"Ga90": "N74 1.95, N78 1.97, N81 1.98, Cl111 2.58, Cl107 2.64"}, "bonds_that_tie_it_to_the_surface_Å": {"Ga90": [1.95, 1.97, 1.98, 2.58, 2.64]}, "bader_charges_e": {"Ga90": 1.68}, "gap_eV": {"r²SCAN+rVV10": 3.03, "HSE06-D3(BJ)": 3.75}, "band_edges_from_the_vacuum_eV": {"r²SCAN+rVV10": {"highest_filled": -7.92, "lowest_empty": -4.89}, "HSE06-D3(BJ)": {"highest_filled": -8.5, "lowest_empty": -4.75}}, "dipole_e_Å": -2.03, "positions_Å": "N74 3.71 -0.10 14.73; N78 3.63 3.10 14.79; N81 6.39 1.68 14.70; Ga90 4.57 1.50 15.44; Cl107 2.76 0.96 17.29; Cl111 6.00 0.35 17.26"}, {"state": "the surface with 1 acnac on its Ga atom and 1 Cl fewer", "formula": "Ga₄₈C₅H₁₇N₄₉OCl₈", "other_starts_relaxed_by_dft_lie_higher_by_eV": [0.0, 0.08, 0.08], "bonded_neighbours_Å": {"Ga90": "O114 1.84, N81 1.94, N78 1.94, N74 1.95"}, "bonds_that_tie_it_to_the_surface_Å": {"Ga90": [1.94, 1.94, 1.95]}, "ligands'_bonds_to_metal_atoms_Å": ["acnac: O114–Ga90 1.84, N120–Ga86 1.91"], "rise_from_its_starting_place_Å": -0.05, "bader_charges_e": {"Ga90": 1.78, "O114": -1.3, "N120": -1.36, "sum over the ligands": -0.55}, "gap_eV": {"r²SCAN+rVV10": 1.82, "HSE06-D3(BJ)": 2.41}, "dipole_e_Å": -1.63}, {"state": "the surface with 2 acnac on its Ga atom and 2 Cl fewer", "formula": "Ga₄₈C₁₀H₂₅N₅₀O₂Cl₇", "other_starts_relaxed_by_dft_lie_higher_by_eV": [0.0, 0.0, 0.0], "bonded_neighbours_Å": {"Ga90": "N119 1.87, N134 1.89, O128 1.88, O113 1.88"}, "bonds_that_tie_it_to_the_surface_Å": {"Ga90": "none"}, "ligands'_bonds_to_metal_atoms_Å": ["acnac: O113–Ga90 1.88, N119–Ga90 1.87", "acnac: O128–Ga90 1.88, N134–Ga90 1.89"], "rise_from_its_starting_place_Å": 4.42, "bader_charges_e": {"Ga90": 1.9, "O113": -1.24, "N119": -1.35, "O128": -1.24, "N134": -1.33, "sum over the ligands": -1.06}, "gap_eV": {"r²SCAN+rVV10": 2.05, "HSE06-D3(BJ)": 2.82}, "band_edges_from_the_vacuum_eV": {"r²SCAN+rVV10": {"highest_filled": -4.85, "lowest_empty": -2.8}, "HSE06-D3(BJ)": {"highest_filled": -5.42, "lowest_empty": -2.6}}, "dipole_e_Å": -0.8, "positions_Å": "Ga90 7.15 1.72 19.86; O113 6.63 3.34 20.66; C114 5.60 4.02 20.26; C115 5.54 5.42 20.80; C116 4.62 3.56 19.40; C117 4.60 2.30 18.79; C118 3.46 1.93 17.91; N119 5.56 1.40 18.93; H120 5.62 5.40 21.89; H121 6.40 5.97 20.42; H122 4.63 5.93 20.50; H123 3.81 4.24 19.16; H124 3.82 1.82 16.88; H125 3.06 0.95 18.21; H126 2.66 2.67 17.96; H127 5.42 0.53 18.43; O128 7.14 0.26 21.05; C129 8.20 -0.40 21.41; C130 7.90 -1.66 22.16; C131 9.50 -0.01 21.15; C132 9.89 1.12 20.42; C133 11.34 1.47 20.37; N134 9.03 1.92 19.81; H135 8.81 -2.14 22.53; H136 7.24 -1.44 23.00; H137 7.37 -2.34 21.50; H138 10.29 -0.63 21.54; H139 11.95 0.57 20.26; H140 11.57 2.16 19.57; H141 11.62 1.93 21.33; H142 9.44 2.67 19.26"}, {"state": "Hacnac", "formula": "C₅H₉NO", "bonded_neighbours_Å": {"H1": "N8 1.02"}, "bader_charges_e": {"H1": 0.51, "O2": -1.21, "N8": -1.28}}, {"state": "HCl", "formula": "HCl", "bonded_neighbours_Å": {"H1": "Cl2 1.28"}, "bader_charges_e": {"H1": 0.29, "Cl2": -0.29}}]}, "notes_on_the_results": {"doubts": ["In the surface with 2 acnac on its Ga atom and 2 Cl fewer no anion ties that atom to the surface, and GaC₁₀H₁₆N₂O₂ is held as a cation, with a Bader charge of +0.8. So that state is an ion pair, and not an adsorbed neutral molecule.", "In the surface with 2 acnac on its Ga atom and 2 Cl fewer the ligands come within 2.7 Å of their periodic images, so its energy is that of a crowded layer."]}, "run_times": ["r²SCAN+rVV10 relaxation in our DFT code, with the learned potential PET-MAD choosing the steps, 9 runs (114 to 142 atoms): 103 to 628 s each on 16 vCPUs (AMD EPYC, AMD EPYC 9755).", "r²SCAN+rVV10 single point in our DFT code, with a search for lower electronic states, 9 runs (114 to 142 atoms): 176 to 321 s each on 16 vCPUs (AMD EPYC).", "search for low forms with the learned potential PET-MAD and D3(BJ), 4 runs (114 to 142 atoms): 1,779 to 3,644 s each on 16 vCPUs (AMD EPYC, Intel Xeon).", "rev-vdW-DF2 single point in our DFT code, with a search for lower electronic states, 3 runs (114 to 142 atoms): 173 to 583 s each on 16 vCPUs (AMD EPYC, Intel Xeon).", "RPBE single point in our DFT code, with a search for lower electronic states, 3 runs (114 to 142 atoms): 128 to 210 s each on 16 vCPUs (AMD EPYC, Intel Xeon 6975P-C).", "HSE06-D3(BJ) single point in our DFT code, with a search for lower electronic states, 3 runs (114 to 142 atoms): 27 to 37 s each on one H100.", "ωB97M-V single point in our DFT code, with a search for lower electronic states, 3 runs (114 to 142 atoms): 77 to 80 s each on one H100.", "search for a molecule's low forms with the learned potential OrbMol-v2, 2 runs (2 to 16 atoms): 9 to 68 s each on 8 vCPUs (AMD EPYC, Intel Xeon).", "r²SCAN+rVV10 relaxation of a molecule in our DFT code, with the learned potential OrbMol-v2 choosing the steps, 2 runs (2 to 16 atoms): 13 to 30 s each on 16 vCPUs (AMD EPYC).", "r²SCAN+rVV10 single point of a molecule in our DFT code, with a search for lower electronic states, 2 runs (2 to 16 atoms): 37 to 53 s each on 8 vCPUs (AMD EPYC).", "rev-vdW-DF2 single point of a molecule in our DFT code, with a search for lower electronic states, 2 runs (2 to 16 atoms): 21 to 33 s each on 8 vCPUs (AMD EPYC).", "RPBE single point of a molecule in our DFT code, with a search for lower electronic states, 2 runs (2 to 16 atoms): 9 to 18 s each on 8 vCPUs (AMD EPYC).", "HSE06-D3(BJ) single point of a molecule in our DFT code, with a search for lower electronic states (16 atoms): 19 s on one H200.", "ωB97M-V single point of a molecule in our DFT code, with a search for lower electronic states (16 atoms): 20 s on one H200.", "HSE06-D3(BJ) single point of a molecule in our DFT code, with a search for lower electronic states (2 atoms): 17 s on 8 vCPUs (AMD EPYC).", "ωB97M-V single point of a molecule in our DFT code, with a search for lower electronic states (2 atoms): 60 s on 8 vCPUs (AMD EPYC)."]}